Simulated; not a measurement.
{"formula": "HfZr2Co4As4", "space_group": "Pm", "property": "altermagnetism and spin splitting", "method": {"name": "r²SCAN", "program": "dft", "known_error": "Its classing of a given order agreed with a second analysis for all 137 antiferromagnets in our tests, so it is as sure as the calculated order and structure."}, "notes": ["The values leave out spin–orbit coupling.", "The remaining notes are on the crystal's structure and ground state.", "r²SCAN puts the magnetic metals Cr, Fe and Co too low in energy beside many of their compounds, so one that has been made can seem unstable, most of all where that element is among its competing phases.", "r²SCAN can give a metal moments that are too large, or that the real one lacks, and can choose the wrong order."], "caution": "The crystal's structure or ground state is in some doubt; see the notes after the results.", "structure": {"cell": {"a": 6.383, "b": 3.866, "c": 7.099, "beta": 92.22}, "sites": [["Hf", "1a", 0, 0, 0], ["Zr", "1a", 0.4911, 0, 0.8569], ["Zr", "1b", 0.5288, 0.5, 0.4737], ["Co", "1a", 0.3941, 0, 0.2251], ["Co", "1a", 0.8787, 0, 0.6258], ["Co", "1b", 0.1613, 0.5, 0.7186], ["Co", "1b", 0.6671, 0.5, 0.1121], ["As", "1a", 0.2289, 0, 0.5303], ["As", "1a", 0.7668, 0, 0.2998], ["As", "1b", 0.286, 0.5, 0.0699], ["As", "1b", 0.7873, 0.5, 0.7921]], "relaxed_in": "r²SCAN", "starting_structure": "a calculated one from the Open Quantum Materials Database"}, "values": {"is_altermagnet": false, "largest_spin_moment_within_a_sphere_μB": 1.45}, "ground_state": {"method": "r²SCAN", "program": "dft", "energy_above_hull_meV_per_atom": 81, "magnetic_order": "antiferromagnetic", "kind_of_order_is_decided_in_this_method": false}, "notes_on_the_results": {"notes": ["In the calculated order, spins are parallel out to 3.87 Å, and opposed in all of the Co1–Co2 pairs at 4.12 Å and in none of the Co3–Co4 pairs at 4.19 Å. An element's sites are numbered as they come in the structure. The real crystal's pattern can be another.", "It isn't an altermagnet, since a translation takes one spin's atoms to the other's, which makes the two spins' bands the same at every k-point. None of the orders that were searched is one.", "The remaining notes are on the crystal's structure and ground state.", "The magnetic order is undecided, since the lowest states are too close to rank with confidence."]}}